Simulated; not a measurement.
{"formula": "BaNi2Zn", "space_group": "R-3m", "property": "orbital make-up of the electronic states", "method": {"name": "r²SCAN, with Löwdin's projections of the states", "program": "our DFT code", "known_error": "In our tests on 61 crystals, our DFT code and VASP agreed within 0.05 eV on a centre and 1 point on a share nine times in ten, but another choice of orbitals often changes a share by 10 to 60% of itself, and typically moves a centre by 0.1 eV, or by 0.3 for an early metal's d and 0.7 for a metal's p."}, "notes": ["Our DFT code projects the states on free atoms' orbitals, made orthogonal by Löwdin's method, and our own script averages over energy, so counts and shares are approximate.", "A shell's centre is the mean energy of the middle 80% of its filled states, over all its element's atoms, and its marks are the means around their 10% and 90% points. Its count includes its share of the bonds, so a formally empty shell has one too.", "In our tests against measurement (in arXiv:1505.05245 and arXiv:2007.11150), r²SCAN put the d states of Zn and Cd 1.6 to 3.2 eV too high.", "Energies are from the Fermi level, and states are counted down to −12 eV, or −17 for Ba 5p and Zn 3d. A shell may have gaps between its marks, so its centre is a mean and needn't be a level. Weight in a distant band can pull a mark far out, and the centre too.", "Densities of states are of both spins, and are converged to about 5%, except beside narrow peaks and in dips. Those at the Fermi level are averaged over about 0.1 eV, so beside a steep edge they take in its tail.", "The rest of the states lies in shells that aren't named, such as most elements' outer s, or in no orbital, as between the atoms. Most metals' empty p shells aren't projected on, so their neighbours' counts and shares take in part of that weight.", "The empty d shell of Ba is projected on for the shares, and not for the counts.", "The d shell of Ba is wide enough to take in part of the neighbours' states, so its weight at the Fermi level can be too high.", "These states are calculated without spin–orbit coupling, which would split Ba 5p."], "values": {"filled_shells": {"Ba 5p": {"electrons_per_atom": 6.0, "centre_eV": -13.91, "lower_mark_eV": -14.2, "upper_mark_eV": -13.7}, "Ni 3d": {"electrons_per_atom": 9.1, "centre_eV": -1.62, "lower_mark_eV": -2.7, "upper_mark_eV": -0.6}, "Zn 3d": {"electrons_per_atom": 10.0, "centre_eV": -7.24, "lower_mark_eV": -7.4, "upper_mark_eV": -7.0}}, "states_at_the_fermi_level_per_eV_per_atom": 0.64, "mean_states_per_eV_per_atom_in_ranges_from_the_fermi_level": {"−1.5 to 0 eV": 1.48, "−0.3 to 0 eV": 0.72, "0 to 0.3 eV": 0.58, "0 to 1.5 eV": 0.64}, "shares_at_the_fermi_level_percent": {"Ni 3d": 54, "Ba 5d": 18, "Zn 3d": 1, "the rest": 27}, "states_at_the_fermi_level_per_eV_per_atom_of_its_element": {"Ba 5d": 0.47, "Ni 3d": 0.69, "Zn 3d": 0.018}}, "structure": {"cell": {"a": 4.203, "c": 16.172}, "sites": [["Ba", "3a", 0, 0, 0], ["Ni", "6c", 0, 0, 0.1803], ["Zn", "3b", 0, 0, 0.5]], "relaxed_in": "r²SCAN", "starting_structure": "a calculated one from the Open Quantum Materials Database"}, "ground_state": {"method": "r²SCAN", "program": "our DFT code", "energy_above_hull_meV_per_atom": 0, "magnetic_order": "none"}, "notes_on_the_results": {"notes": ["Within 1.5 eV of the Fermi level the density of states, per eV and atom and averaged over about 0.1 eV, is highest (2.86) at the lower end of that range. Within 1.5 eV of the Fermi level it is lowest (0.55) at +0.25 eV."]}, "run_times": {"this_property": ["Our DFT code, r²SCAN single point with density of states, 2 runs (4 atoms, 10×10×10 k-mesh, 19×19×19 k-mesh for the density of states): 14 to 16 s each on 16 vCPUs (AMD EPYC).", "Of these, the runs added for the analysis of the shells (methods run: r²SCAN) used 3.7 vCPU-minutes.", "Of these, the runs added for the analysis of the Fermi level (methods run: r²SCAN) used 4.3 vCPU-minutes.", "A calculation may also rest on runs that weren't added for it."]}}